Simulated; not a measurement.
{"formula": "Y3FeSn3", "space_group": "C2/m", "property": "electric field gradients and quadrupole couplings", "method": {"name": "r²SCAN", "program": "dft", "known_error": "In our tests on 74 crystals, none a known magnet or with a U, 83 quadrupole couplings lay typically 10% from the measured ones, but small ones can be far off, and in four salts with nearly degenerate d orbitals Fe's Mössbauer splittings were mostly 1.6 to 3 times too large."}, "notes": ["The gradients are for atoms at rest. Vzz is the tensor's principal value of largest size. A site's number counts its element's sites in the structure's order.", "Spin–orbit coupling is left out, which can move the gradients at and beside Sn. In our tests it moved some heavy elements' by next to nothing, and Bi's in Bi₂Se₃ by over half.", "The gradients are those of the magnetic state, whose order, uneven filling of the orbitals or slight distortion can give a site a gradient or an asymmetry that the structure's symmetry forbids. Where it makes a site's atoms differ, the largest is given.", "The remaining notes are on the crystal's structure and ground state.", "r²SCAN puts the magnetic metals Cr, Fe and Co too low in energy beside many of their compounds, so one that has been made can seem unstable, most of all where that element is among its competing phases.", "r²SCAN can give a metal moments that are too large, or that the real one lacks, and can choose the wrong order."], "caution": "Some of these results are doubtful; see the notes after them.", "values": {"sites": {"Y1": {"Vzz_1e21_V_per_m2": 1.66, "asymmetry": 0.68}, "Y2": {"Vzz_1e21_V_per_m2": 1.37, "asymmetry": 0.67}, "Y3": {"Vzz_1e21_V_per_m2": -1.73, "asymmetry": 0.74}, "Fe": {"Vzz_1e21_V_per_m2": 2.7, "asymmetry": 0.92, "Vzz_axis": "at 83° to its shortest bond (to Sn)"}, "Sn1": {"Vzz_1e21_V_per_m2": 14.4, "asymmetry": 0.25}, "Sn2": {"Vzz_1e21_V_per_m2": -13.6, "asymmetry": 0.49}, "Sn3": {"Vzz_1e21_V_per_m2": 14.4, "asymmetry": 0.12}}}, "structure": {"cell": {"a": 11.286, "b": 4.489, "c": 14.824, "beta": 110.08}, "sites": [["Y", "4i", 0.0294, 0, 0.3825], ["Y", "4i", 0.0931, 0, 0.919], ["Y", "4i", 0.2441, 0, 0.2286], ["Fe", "4i", 0.263, 0, 0.596], ["Sn", "4i", 0.3568, 0, 0.4518], ["Sn", "4i", 0.367, 0, 0.9253], ["Sn", "4i", 0.4636, 0, 0.7602]], "relaxed_in": "r²SCAN", "starting_structure": "a guess, made by putting other elements into a known structure and scaling its cell"}, "ground_state": {"method": "r²SCAN", "program": "dft", "energy_above_hull_meV_per_atom": 83, "magnetic_order": "antiferromagnetic"}, "notes_on_the_results": {"notes": ["By Löwdin's projections, Fe's d orbitals hold 6.72 electrons, and dxy + dx²−y² − (dxz + dyz)/2 − dz² is +0.09, with z along the axis of Vzz. These counts move charge from anions to cations, so they compare only between sites with like neighbours, and to about 0.03 electron. A positive imbalance makes Vzz more positive, but uneven p orbitals, which aren't counted, often outweigh it.", "At Y1, Y2, Y3, Sn1, Sn2 and Sn3, a coarser mesh of k-points may change the gradient by up to a quarter, or by 0.04 × 10²¹ V/m² where it is small.", "Where the asymmetry is near 1, Vzz's sign and axis say little.", "The remaining notes are on the crystal's structure and ground state.", "A non-collinear magnetic order, of which none was calculated, is likely to be lower.", "In its magnetic order, a distortion shifts atoms by up to 0.04 Å, which is averaged out in the structure that is given."]}, "run_times": {"this_property": ["r²SCAN single point with electric field gradients, 2 runs (28 atoms, spin-polarised): 7.9 min (84 k-points) and 9.3 min (162 k-points) on 16 vCPUs (Intel Xeon).", "r²SCAN single point (28 atoms, 144 k-points, spin-polarised): 14 min on 16 vCPUs (Intel Xeon).", "Together these used 8.3 vCPU-hours."]}}